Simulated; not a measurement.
{"material": "amorphous HfO₂", "defect": "Na in place of Hf", "method": "These results are calculated by density functional theory, in the hybrid HSE06 unless a key names another functional. The film is modelled by 6 periodic cells, with no surface, which were chosen from 12 for a low energy and a wide gap. First the learned potential PET-MAD-S 1.6 quenched them from the melt at about 70 K/ps, with springs to keep hot anions from pairing. r²SCAN then aged each by keeping whichever of over 100 local disturbances lowered it, and r²SCAN+rVV10 relaxed it to zero stress. Plain r²SCAN then relaxed its atoms once more. Each site is a random Hf atom of a cell. The film only relaxes about the defect, and isn't melted or annealed with it, so an impurity that was there during growth may be bonded otherwise. Our plane-wave PAW DFT code relaxed each charge at fixed volume and spin, first in r²SCAN (500 eV) from distorted starts and from the neighbouring charges' structures, and then in HSE06 (450 eV) from the best of those, at Γ. Spin–orbit coupling and zero-point motion are left out. Charged cells have Kumagai and Oba's correction, and vertical levels that of Gake et al., both in our own code, with the film's dielectric constants from perturbation theory in r²SCAN, at Γ in one to three of its cells.", "known_error": "In our tests, mostly on vacancies, H and main-group guests in oxides and nitrides, a site's thermodynamic level in HSE06 moved by 0.05 eV in VASP at the same structures (root mean square), by 0.2 in a cell four times as large, and by 0.2 with 60% more starts, which moved a mean of six sites by 0.1. Most hardly moved, and a few by 1 eV or more. Those starts moved HSE06's vertical levels by 0.4 eV, and formation energies in both HSE06 and r²SCAN by 0.2, apart from two sites in Si₃N₄. Where we compared them, HSE06's gaps of such cells lay from about 1.5 eV under measured ones (SiO₂ and AlN) to about 1 over (Nb₂O₅), so whether a level near an edge is in a real film's gap isn't settled.", "check_against_measurements": "In HSE06, eleven vertical levels in amorphous oxides were 0.9 eV from measured absorption, photoemission and detrapping energies (root mean square), which misses our bar of 0.6, though an absorption also has the attraction that these leave out. The error in a change was 1.2 eV, against 2.1 for predicting none. HSE06's thermodynamic levels in two silicate glasses failed against redox potentials in melts: under 80% of pairs were in order, and changes were worse than predicting none. A melt compensates each charge and these cells don't, and the errors follow the defect's charge, by about 1 eV for each unit.", "definitions": "A level is the Fermi level at which two relaxed charges are equal in energy, whatever barrier lies between them. A vertical level keeps the atoms of its first charge, and has no attraction between electron and hole. Each method's edges are its own highest filled and lowest empty levels of the same cell with nothing added. They can be tail states, and they and the film's own traps can lie on the miscoordinated atoms that a fast quench leaves. U is the level at which a charge gains an electron less that at which it loses one. It is given only at sites where every carrier is on or beside the defect, and the spin on the Na changes in both steps with no bond between anions made or broken, so its mean needn't be the difference of the mean levels. A carrier counts as spread if under about half of it lies in a sphere of 15 atoms' volume. So small a cell can't hold a shallow, hydrogen-like state. A state with no unpaired electron is spin-restricted. Each method has its own state of each charge, which is the lowest that it found, except that one with a spread carrier has to be 0.7 eV lower to count, and one with a carrier trapped elsewhere 0.5 eV. Charges that weren't tried can be lower, as the film itself can trap further carriers. A bond is any contact within 0.45 Å of the covalent radii's sum that no third atom bridges at over 80°. Formation energies have the Fermi level at the method's own valence edge, and exchange atoms with bcc Na and hcp Hf. They leave out what the glass itself gained, where undoing the defect shows a gain. If the Na held all the change, its formal valence would be the charge plus 4. An atom's spin or share is that in its Voronoi cell.", "charges_tried": ["−1", "−2", "−3"], "site": "2 of 6", "place_angstrom": [9.34, 3.9, 4.69], "bonds_of_the_Hf_that_was_there_in_r2scan": "O at 2.03, O at 2.05, O at 2.08, O at 2.12, O at 2.19, O at 2.24, O at 2.27 Å", "the_host_cells_atoms_by_number_of_bonds_in_r2scan": {"Hf": {"6": 9, "7": 20, "8": 6, "9": 1}, "O": {"2": 1, "3": 37, "4": 32, "5": 2}}, "structure_before_relaxing_made_from_the_r2scan_host": {"lattice_angstrom": [[10.716, 0.198, -0.135], [0.195, 10.856, 0.181], [-0.131, 0.181, 10.721]], "positions_angstrom": {"Hf1": [1.67, 3.96, 5.41], "Hf2": [6.84, 9.04, 3.73], "Hf3": [1.4, 0.49, 5.13], "Hf4": [10.37, 1.7, 2.47], "Hf5": [6.75, 5.89, 2.44], "Hf6": [5.94, 1.47, 8.75], "Hf7": [9.3, 11.17, 10.78], "Hf8": [10.06, 5.91, 7.61], "Hf9": [2.89, 4.46, 9.14], "Hf10": [5.9, 4.32, 7.35], "Hf11": [5.94, 4.17, 10.67], "Hf12": [2.96, 1.64, 7.52], "Hf13": [10.06, 9.2, 4.92], "Hf14": [5.26, 6.97, 9.06], "Hf15": [3.14, 9.58, 9.57], "Hf16": [7.66, 6.71, 5.67], "Hf17": [6.6, 9.41, 0.5], "Hf18": [2.44, 4.19, 1.81], "Hf19": [4.82, 9.37, 6.46], "Hf20": [9.97, 4.2, 0.06], "Hf21": [1.61, 8.99, 2.24], "Hf22": [10.19, 6.52, 2.88], "Hf23": [7.77, 9.19, 8.01], "Hf24": [6.88, 1.93, 2.2], "Hf25": [0.23, 10.12, 8.13], "Hf26": [4.4, 6.13, 4.87], "Hf27": [4.11, 7.13, 1.28], "Hf28": [2.0, 7.46, 6.84], "Hf29": [1.72, 1.21, 0.14], "Hf30": [8.98, 7.84, 10.76], "Hf31": [9.47, 2.66, 7.6], "Hf32": [4.57, 2.64, 4.63], "Hf33": [1.31, 6.86, 10.36], "Hf34": [4.22, 10.75, 2.73], "Hf35": [7.54, 0.67, 5.51], "O36": [5.91, 6.32, 6.53], "O37": [1.08, 9.46, 6.24], "O38": [8.3, 10.36, 4.19], "O39": [10.89, 7.74, 1.1], "O40": [1.42, 5.94, 8.25], "O41": [3.9, 3.96, 0.49], "O42": [8.36, 4.91, 6.44], "O43": [4.77, 8.72, 10.52], "O44": [1.63, 2.27, 1.87], "O45": [2.92, 12.92, 5.52], "O46": [9.86, 4.17, 8.78], "O47": [5.77, 6.01, 0.48], "O48": [3.08, 4.05, 3.8], "O49": [10.38, 2.18, 0.23], "O50": [2.34, 2.45, 9.4], "O51": [8.77, 2.79, 3.06], "O52": [10.02, 6.48, 9.68], "O53": [5.26, 10.09, 4.49], "O54": [4.22, 5.5, 7.98], "O55": [8.57, 6.46, 1.55], "O56": [6.48, 1.84, 4.32], "O57": [3.57, 8.38, 7.98], "O58": [6.67, 10.97, 7.29], "O59": [7.33, 10.84, 9.79], "O60": [0.13, 5.08, 4.43], "O61": [7.0, 8.8, 5.87], "O62": [0.42, 2.4, 4.34], "O63": [8.83, 2.14, 5.75], "O64": [1.35, 4.74, 10.56], "O65": [10.68, 10.97, 4.02], "O66": [6.36, 8.0, 1.96], "O67": [7.37, 2.75, 7.96], "O68": [8.59, 9.35, 1.06], "O69": [3.64, 8.67, 2.54], "O70": [2.53, 3.62, 7.25], "O71": [4.54, 1.8, 2.78], "O72": [8.55, 0.98, 1.52], "O73": [10.65, 4.05, 6.44], "O74": [2.51, 5.83, 5.66], "O75": [3.22, 0.0, 0.67], "O76": [6.55, 5.36, 8.98], "O77": [4.63, 5.95, 2.85], "O78": [8.79, 7.82, 4.11], "O79": [1.26, 8.44, 8.75], "O80": [4.18, 0.38, 8.78], "O81": [0.54, 10.55, 1.32], "O82": [3.32, 10.74, 6.54], "O83": [2.19, -0.24, 3.37], "O84": [8.21, 5.38, 3.88], "O85": [5.37, 4.34, 5.25], "O86": [2.31, 6.24, 1.68], "O87": [6.34, 3.89, 2.11], "O88": [6.27, 7.04, 4.18], "O89": [4.9, 2.24, 6.76], "O90": [5.87, 8.63, 8.04], "O91": [10.81, 4.87, 1.8], "O92": [6.27, 1.91, 0.17], "O93": [0.72, 1.14, 7.0], "O94": [8.09, 4.01, 0.23], "O95": [6.27, 10.57, 2.16], "O96": [10.72, 7.36, 6.23], "O97": [2.37, 8.43, 0.4], "O98": [3.75, 7.97, 5.53], "O99": [9.25, 10.14, 6.7], "O100": [8.51, 7.34, 7.49], "O101": [0.61, 8.02, 3.7], "O102": [9.55, 9.42, 9.36], "O103": [4.92, 3.32, 8.99], "O104": [7.22, 8.08, 9.89], "O105": [3.35, 6.57, 10.04], "O106": [1.63, 10.9, 9.43], "O107": [9.58, 1.03, 8.72], "Na108": [9.34, 3.9, 4.69]}}, "gap_in_hse06_ev": 5.43, "gap_in_r2scan_ev": 4.33, "levels": [{"charges": "−1/−2", "above_valence_edge_in_hse06_ev": 1.92, "below_conduction_edge_in_hse06_ev": 3.51, "above_valence_edge_in_r2scan_ev": 0.93, "notes_on_hse06": ["Here the spin changes on the atoms beside the Na, and hardly on the Na itself."]}, {"charges": "−2/−3", "above_valence_edge_in_hse06_ev": 1.48, "below_conduction_edge_in_hse06_ev": 3.95, "above_valence_edge_in_r2scan_ev": 0.77, "notes_on_hse06": ["Here the spin changes on the atoms beside the Na, and hardly on the Na itself."]}, {"charges": "−1/−3", "above_valence_edge_in_hse06_ev": 1.7, "below_conduction_edge_in_hse06_ev": 3.73, "above_valence_edge_in_r2scan_ev": 0.85}], "vertical_levels": [{"from_charge": "−2", "to_charge": "−3", "above_valence_edge_in_hse06_ev": 3.5, "below_conduction_edge_in_hse06_ev": 1.93}, {"from_charge": "−3", "to_charge": "−2", "above_valence_edge_in_hse06_ev": 0.28, "below_conduction_edge_in_hse06_ev": 5.15}], "states_in_hse06": [{"charge": "−1", "unpaired_electrons": 0, "carriers": "on or beside the defect", "lowest_of_the_charges_tried_at_fermi_levels": "below 1.70 eV", "formation_energy_in_r2scan_ev": 10.79, "correction_included_in_hse06_ev": 0.4, "bonds_of_the_added_Na": "O at 2.14, O at 2.19, O at 2.41, O at 2.44, O at 2.46, O at 2.52, O at 2.74 Å", "new_bonds_between_anions": ["O51–O72 at 1.47 Å"], "other_minima": [{"uncorrected_energy_over_this_in_hse06_ev": 0.18, "unpaired_electrons": 0}, {"uncorrected_energy_over_this_in_hse06_ev": 0.59, "unpaired_electrons": 2, "carriers": "some trapped elsewhere in the film"}], "unpaired_electrons_tried_in_either_method": [0, 2], "starts": {"HSE06": 4, "r²SCAN": 17}, "largest_force_ev_per_angstrom": 0.026, "relaxed_positions_of_atoms_that_moved_over_0.15_angstrom": {"Hf4": [10.71, 1.49, 2.49], "Hf7": [9.31, 11.26, 10.65], "Hf22": [10.07, 6.37, 3.02], "Hf24": [6.57, 1.89, 2.17], "Hf31": [9.24, 2.88, 7.47], "O42": [8.13, 4.86, 6.68], "O51": [8.78, 2.33, 2.4], "O59": [7.33, 10.98, 9.9], "O60": [0.35, 5.07, 4.33], "O62": [0.56, 2.21, 4.29], "O63": [8.93, 1.91, 5.77], "O65": [10.74, 10.83, 4.05], "O72": [8.55, 1.02, 1.78], "O83": [2.12, -0.13, 3.23], "O93": [0.93, 1.05, 7.0], "O107": [9.56, 1.16, 8.6], "Na108": [9.25, 3.66, 4.49]}}, {"charge": "−2", "unpaired_electrons": 1, "carriers": "on or beside the defect", "formation_energy_in_r2scan_ev": 11.72, "correction_included_in_hse06_ev": 0.95, "bonds_of_the_added_Na": "O at 2.15, O at 2.21, O at 2.27, O at 2.40, O at 2.43, O at 2.45, O at 2.64 Å", "atoms_with_most_spin": [{"atom": "O51", "spin": 0.55, "from_the_added_atom_angstrom": 2.3, "bonds": "Hf at 2.02, Hf at 2.21, Na at 2.27 Å"}, {"atom": "O72", "spin": 0.42, "from_the_added_atom_angstrom": 4.2, "bonds": "Hf at 2.07, Hf at 2.10, Hf at 2.29 Å"}], "other_minima": [{"uncorrected_energy_over_this_in_hse06_ev": 1.26, "unpaired_electrons": 1}], "unpaired_electrons_tried_in_either_method": [1], "starts": {"HSE06": 3, "r²SCAN": 12}, "largest_force_ev_per_angstrom": 0.032, "relaxed_positions_of_atoms_that_moved_over_0.15_angstrom": {"Hf4": [10.52, 1.58, 2.49], "Hf22": [10.08, 6.39, 3.02], "Hf31": [9.24, 2.86, 7.5], "O42": [8.13, 4.87, 6.68], "O51": [8.8, 2.65, 2.63], "O60": [0.34, 5.07, 4.33], "O62": [0.55, 2.21, 4.31], "O63": [8.92, 1.91, 5.8], "O93": [0.95, 1.05, 7.02], "O106": [1.54, 10.85, 9.54], "O107": [9.55, 1.15, 8.6], "Na108": [9.23, 3.71, 4.58]}}, {"charge": "−3", "unpaired_electrons": 0, "lowest_of_the_charges_tried_at_fermi_levels": "above 1.70 eV", "formation_energy_in_r2scan_ev": 12.49, "correction_included_in_hse06_ev": 1.59, "bonds_of_the_added_Na": "O at 2.14, O at 2.14, O at 2.21, O at 2.34, O at 2.43, O at 2.52, O at 2.55 Å", "unpaired_electrons_tried_in_either_method": [0], "starts": {"HSE06": 2, "r²SCAN": 9}, "largest_force_ev_per_angstrom": 0.005, "relaxed_positions_of_atoms_that_moved_over_0.15_angstrom": {"Hf1": [1.53, 3.89, 5.42], "Hf22": [10.08, 6.38, 3.03], "Hf31": [9.3, 2.79, 7.54], "O36": [5.84, 6.42, 6.62], "O42": [8.14, 4.92, 6.68], "O51": [8.78, 2.75, 2.86], "O60": [0.34, 5.1, 4.37], "O62": [0.57, 2.24, 4.32], "O63": [8.89, 1.92, 5.82], "O84": [8.25, 5.55, 3.89], "O93": [0.91, 1.07, 7.0], "Na108": [9.19, 3.8, 4.69]}}]}